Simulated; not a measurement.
{"formula": "Lu2Co12P7", "space_group": "P-6", "property": "magnetic ground state among collinear orders", "method": {"name": "r²SCAN", "program": "dft", "known_error": "On metals of V to Ni other than oxides and halides in our tests, it told rightly whether a magnet has a net moment or is an antiferromagnet in 82 of 96, made strong magnets' net moments 14% too large on average, and gave moments to 13 of 22 that have no magnetic order. Its competing phases and elements may have used any of our builds. Put on one zero, their energies agreed within 0.13 meV per atom in nine of ten, but about one magnetic run in fifty ended in another state."}, "notes": ["The moments are spins alone, and a site's is that within a sphere whose radius is about 0.4 of its atom's shortest bond.", "A label such as Co1 counts that element's sites, in the structure's order.", "The polarisation is averaged over about 0.1 eV.", "Moments that are too large can reverse the polarisation's sign, as they do in iron.", "r²SCAN puts the magnetic metals Cr, Fe and Co too low in energy beside many of their compounds, so one that has been made can seem unstable, most of all where that element is among its competing phases.", "In our tests r²SCAN made most magnetic metals' net moments too large, a few by over half. A weak moment can be several times too large, and even a large one may not be real."], "caution": "Some of these results are doubtful; see the notes after them.", "structure": {"cell": {"a": 8.889, "c": 3.55}, "sites": [["Lu", "1a", 0, 0, 0], ["Lu", "1d", "1/3", "2/3", 0.5], ["Co", "3j", 0.0999, 0.3935, 0], ["Co", "3j", 0.3935, 0.215, 0], ["Co", "3k", 0.0495, 0.7678, 0.5], ["Co", "3k", 0.5367, 0.1037, 0.5], ["P", "1e", "2/3", "1/3", 0], ["P", "3j", 0.0774, 0.6292, 0], ["P", "3k", 0.2608, 0.0417, 0.5]], "relaxed_in": "r²SCAN", "starting_structure": "a calculated one from the Materials Project"}, "values": {"magnetic_order": "ferromagnetic", "kind_of_order_is_decided_in_this_method": true, "net_moment_μB_per_formula_unit": 6.34, "magnetisation_T": 0.3, "site_moments_μB": {"Co1": 0.53, "Co2": 0.34, "Co3": 0.28, "Co4": 1.23, "P1": -0.04}, "spin_polarisation_at_fermi_level_percent": 26, "list_of_orders": [{"order": "parallel spins", "energy_meV_per_magnetic_atom": 0}, {"order": "spins opposed in none of the Co1–Co4 pairs at 2.68 Å, none of the Co4–Co4 pairs at 3.07 Å, none at 3.55 Å and 2/3 of the Co1–Co1 pairs at 3.94 Å", "energy_meV_per_magnetic_atom": 12.9}, {"order": "spins opposed in none of the Co1–Co4 pairs at 2.68 Å, 2/3 of the Co4–Co4 pairs at 3.07 Å, none at 3.55 Å and 2/3 of the Co1–Co1 pairs at 3.94 Å", "energy_meV_per_magnetic_atom": 32}]}, "measured": ["Measured: saturation moment per atom 0.19 μB."], "ground_state": {"method": "r²SCAN", "program": "dft", "energy_above_hull_meV_per_atom": 1}, "notes_on_the_results": {"notes": ["By their coarse meshes of k-points, the list's energies can be several meV off.", "This is the lowest state found from 13 collinear starts. The list's distances and energies, per magnetic atom, are from rougher runs with fewer k-points, on the structure relaxed from parallel spins. With the two compared states relaxed and with the full k-points, the best other state lies 10.8 meV per magnetic atom higher. The list leaves out further states, from +41 up. The atoms that count as magnetic here are half of the Co."]}}